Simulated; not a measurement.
{"formula": "Ba2CaMg", "space_group": "P4mm", "property": "plasma frequency and Fermi velocity", "method": {"name": "r²SCAN", "program": "The DFT code and BoltzTraP2 26.3.1", "known_error": "In our tests on 28 metals, its plasma frequencies missed the measured ones by 13% in the median and were mostly too high, most of all in the magnets Fe and FeSn, at 1.7 and 2.6 times the measured."}, "notes": ["BoltzTraP2 interpolated the bands from 115 irreducible k-points. The sums over the Fermi surface are at 300 K, without spin–orbit coupling. The plasma frequency is Drude's, unscreened. All electrons are taken to have one mean free path λ, which isn't calculated. Correlations that make electrons heavier are left out.", "These are the figures of the magnetic order that is given, and can change much with that order."], "caution": "The crystal's structure or ground state is in some doubt; see the notes after the results.", "values": {"plasma_frequency_eV": 2.29, "rms_fermi_velocity_1e5_m_per_s": 3.69, "resistivity_times_mean_free_path_1e-16_ohm_m2": 37.9, "lowest_plasma_frequency_eV": 1.33, "highest_plasma_frequency_eV": 2.64, "resistivity_times_mean_free_path_along_best_axis_1e-16_ohm_m2": 30.2, "resistivity_times_mean_free_path_along_worst_axis_1e-16_ohm_m2": 78.2}, "structure": {"cell": {"a": 4.285, "c": 10.615}, "sites": [["Ba", "1a", 0, 0, 0], ["Ba", "1b", 0.5, 0.5, 0.3439], ["Ca", "1a", 0, 0, 0.6307], ["Mg", "1b", 0.5, 0.5, 0.7843]], "relaxed_in": "r²SCAN", "starting_structure": "a calculated one from the Alexandria database"}, "ground_state": {"method": "r²SCAN", "program": "dft", "energy_above_hull_meV_per_atom": 30, "magnetic_order": "ferromagnetic"}, "notes_on_the_results": {"notes": ["The plasma frequency is 2.64 eV in the ab plane and 1.33 along c, with a root mean square of 2.29.", "The resistivity times λ is 30.2 × 10⁻¹⁶ Ω m² in the ab plane and 78.2 along c, with a harmonic mean of 37.9.", "The mean plasma frequency is 1.76 eV for the majority spin and 1.46 eV for the minority spin, which add in squares. In these sums the two spins have 0.49 and 0.23 states per eV and atom, with root-mean-square velocities of 3.44 and 4.17 × 10⁵ m/s. With one relaxation time, the current's spin polarisation is 19%, in favour of the majority spin.", "The remaining notes are on the crystal's structure and ground state.", "DFT often gives a metal weak moments that the real one lacks, so this one's may not be real."]}, "run_times": {"this_property": ["r²SCAN single point with band energies, 3 runs (4 atoms, 1,152 k-points, spin-polarised): from 32 s (bands at 115 k-points) to 98 s (bands at 50 k-points) on 16 vCPUs, summing to 3.3 min.", "BoltzTraP2, band interpolation and Boltzmann transport, 2 runs (4 atoms, 9 bands): 4 s (115 irreducible k-points) and 5 s (50 irreducible k-points) on 4 vCPUs (AMD EPYC).", "Together these used 54 vCPU-minutes."]}}